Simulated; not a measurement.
{"film": "amorphous In–Ga–Zn oxide (In:Ga:Zn = 1:4:1)", "defect": "an oxygen vacancy", "method": "Plane-wave PAW DFT in VASP 6.6.1, with the potentials In_d, Ga_d_GW, Zn, O and H, at 450 eV, in a periodic amorphous cell of about 72 metal atoms, made self-consistent at the one k-point (¼, ¼, ¼). Each run begins with a rough one in PBEsol, which in a charged cell gives a BRMIX warning, as it starts from neutral atoms. Every run is a single point at a structure that r²SCAN relaxed in our DFT code, in a cell that a learned potential had quenched. A defect's structure is a minimum from a search about one site. It needn't be the lowest there, nor its charge the stable one. The cell has one defect for about 100 O, and a uniform background cancels any charge. Its O are matched to the perfect film's by the least movement, which also names any vacant site, and a distance from the defect is from the nearest of that site and its H. r²SCAN and LAK are meta-GGAs, and HSE06 is a screened hybrid. A shift is a core electron's binding energy, as XPS sees it, less its element's mean in the perfect cell. An initial-state shift has no hole, and is that of the depth of r²SCAN's 1s level, for the metals too. A shift with the hole comes from the cost in total energy of taking an electron from one atom's O 1s, In 3d, Ga 2p or Zn 2p shell and out of the cell, while the valence electrons relax, without spin, and the atoms and the other core electrons are held. That cost less the 1s level's depth is set against its mean over eight O, or two atoms of that metal, drawn at random from the perfect cell, and the difference is added to the initial-state shift. A defect's cell is aligned with the perfect one on the levels of the half of the atoms that lie furthest from the defect. The atoms described are any hydroxyl's O, the nearest metal to any H on metal and, where electrons are trapped, the nearby metal or pair of metals whose spheres gain most s electrons in r²SCAN. Beside an H, those must also match the metals that hold the electrons in our DFT code. If that leaves no O or no metal, the most changed one is added, which is that within 4 Å whose 1s level the defect moves most, up or down. In, Ga and Zn count as bonded to O within 2.65, 2.35 and 2.5 Å, and to H within 2.45, 2.2 and 2.25, and H to O within 1.3.", "film's_making": "The film is modelled by 8 cubic, periodic and stoichiometric cells of 174 atoms, with no surface and no hydrogen of their own. A learned potential cooled each from a melt, at 10 K/ps from 1,900 to 700 K, at no pressure. r²SCAN relaxed the cells to zero pressure, though a cube keeps a shear stress of about 1 GPa, and aged them: it put a vacancy (neutral, and +2) or a proton at each O, or a hydride beside each metal atom, relaxed, undid that and relaxed again, and kept any form that was over 0.04 eV lower with no O–O or metal–metal bond. A wider search can still find lower ones. A sputtered or ALD film isn't made so, and its structure may differ.", "known_errors": "An initial-state shift can have the wrong sign beside a defect: in our first 450 or so defects, r²SCAN's hole added 0.4 to 1.0 eV at a hydroxyl, and took 0.3 to 1.0 eV from a metal with trapped electrons, 0.2 ± 0.1 from a hydride's metal and 0.1 ± 0.2 from an O beside a vacancy. Beside a charged defect that was alone, with no free carriers, the shifts would be roughly 0.2 eV higher for each positive charge and lower for each negative one, which can be 100% of them, and that isn't added. The few drawn atoms leave the zero of the shifts with a hole unsure by about 0.04 eV, or 8% of a shift of 0.5 eV. In five defects' cells, a cutoff of 600 eV or four k-points moved r²SCAN's shifts by at most 0.01 eV, or 2% of their mean size. Between gases, such shifts were within about 5% of those of PySCF with all electrons, though each metal had only two or three gases. No larger cell was tried, and no second code has repeated a film.", "lab_check": "Against hydroxyls' measured O 1s shifts in eight crystalline hydroxides and oxyhydroxides, r²SCAN's were 14% (0.16 eV) off on average, mostly too small, which passes our bar of 25%. LAK's and HSE06's were 12% off. In amorphous InGaZnO₄, ZnGa₂O₄ and ZnAl₂O₄, seven separations of O 1s from a metal's line, less the same in that metal's own oxide, were 92% (0.23 eV) off in r²SCAN, which misses that bar, though the sources themselves scatter by 0.1 to 0.3 eV. The shifts of metal–metal bonds in GaSe and InSe had the right sign and were 33% too small, but are too few for a test. No shift at a vacancy or a hydride was checked.", "series": "XPS shifts: oxygen vacancies in amorphous In–Ga–Zn oxide (In:Ga:Zn = 1:4:1)", "cell": {"name": "cell 7, site 89", "atoms_with_no_defect": "In12 Ga48 Zn12 O102", "side_Å": 12.89, "film's_density_g/cm³": 5.53}, "charge": "+2", "metals_about_the_vacant_site_in_the_perfect_film": "Ga2Zn2", "atoms_within_4_Å_of_the_defect_or_described_below,_by_their_numbers_in_this_cell,_xyz_in_Å": "the vacant site: 0.00 0.00 0.00; O 148: -1.64 -0.21 -0.59; Ga 55: -0.92 -1.71 0.20; Zn 67: 1.63 0.65 1.66; O 108: 0.38 -0.51 2.55; O 93: -0.16 -2.30 -1.48; Ga 49: 0.47 -0.95 -2.64; O 169: 1.65 2.27 0.59; Zn 66: -2.53 1.34 0.17; O 103: 2.67 -0.75 0.74; O 155: 0.52 -2.75 0.96; O 129: 2.01 0.02 -2.39; O 79: -1.42 2.83 0.63; Zn 62: -2.24 -0.19 -2.42; O 101: -0.63 0.37 -3.35; O 118: -2.32 -2.12 1.39; Ga 22: 0.29 3.42 0.99; Ga 19: 1.07 -2.18 2.63; In 8: 3.53 -0.77 -1.17; O 142: -3.45 0.47 1.59; Ga 59: 2.00 -3.29 -0.05", "atoms": [{"line": "O 1s of atom 108", "is": "the most changed O within 4 Å", "neighbours_(and_how_many_O_each_metal_has)": "Ga at 1.81 Å (4 O), Zn at 1.92 Å (4 O), Zn at 1.97 Å (4 O)", "from_the_defect_Å": 2.63, "in_the_perfect_film": "Ga at 1.79 Å (4 O), Zn at 1.93 Å (4 O), Zn at 1.95 Å (5 O)", "moved_from_there_Å": 0.19, "initial-state_shift_in_r²SCAN_eV": -0.1, "of_which_the_change_from_the_perfect_film_eV": 0.55, "shift_with_the_hole_eV": {"r²SCAN": -0.15, "LAK": -0.16, "HSE06": -0.18}}, {"line": "Ga 2p of atom 55", "is": "the most changed metal within 4 Å", "neighbours": "O at 1.84, 1.88, 1.94 and 1.94 Å; nearest metal Ga at 3.17 Å", "from_the_defect_Å": 1.95, "in_the_perfect_film": "O at 1.88, 1.92, 1.93, 1.97 and 2.15 Å; nearest metal Ga at 2.77 Å", "moved_from_there_Å": 0.11, "initial-state_shift_in_r²SCAN_eV": 0.82, "of_which_the_change_from_the_perfect_film_eV": 0.46, "shift_with_the_hole_eV": {"r²SCAN": 0.78, "LAK": 0.8, "HSE06": 0.86}}], "other_atoms_within_4_Å": {"columns": "the atom (and its neighbours), its distance from the defect in Å, its initial-state shift in r²SCAN, and the change in that from the perfect film, in eV", "rows": ["O 148 (GaZn2, was Ga2Zn2) 1.75 0.02 0.26", "Zn 67 (4 O, was 5 O) 2.42 -0.21 0.33", "O 93 (Ga3) 2.74 0.71 0.37", "Ga 49 (4 O) 2.84 0.47 0.14", "O 169 (Ga2Zn) 2.86 0.28 0.21", "Zn 66 (4 O) 2.87 -0.05 -0.27", "O 103 (In2Zn, was In2GaZn) 2.87 -0.70 -0.19", "O 155 (Ga3) 2.96 0.76 0.51", "O 129 (In2Ga) 3.12 0.17 -0.06", "O 79 (Ga2Zn) 3.23 -0.20 -0.21", "Zn 62 (4 O) 3.30 0.17 0.19", "O 101 (Ga2Zn) 3.43 -0.40 -0.49", "O 118 (Ga3) 3.43 0.47 0.13", "Ga 22 (4 O) 3.58 -0.23 -0.03", "Ga 19 (4 O) 3.58 0.36 0.36", "In 8 (5 O, was 6 O) 3.79 -0.46 -0.03", "O 142 (InGaZn) 3.83 -0.23 0.21", "Ga 59 (4 O, was 5 O) 3.85 0.12 0.18"]}, "initial-state_shifts_in_r²SCAN_of_the_cell's_101_O": {"mean_change_from_the_perfect_film_of_the_11_within_4_Å_eV": 0.12, "greatest_eV": {"here": 1.42, "at_the_same_sites_in_the_perfect_film": 1.22}, "number_over_+0.8_eV": {"here": 4, "at_the_same_sites_in_the_perfect_film": 3}}, "rough_addition_to_the_shifts_beside_the_defect_if_it_were_alone,_with_no_background_or_free_carriers,_as_a_point_charge_in_the_film's_calculated_static_permittivity_eV": 0.44, "mean_seconds_for_one_hole_on_16_vCPUs,_with_the_last_two_starting_from_r²SCAN's_orbitals": {"the start in PBEsol": 278, "r²SCAN": 436, "LAK": 470, "HSE06": 2872}, "run_times": ["r²SCAN ground state, with core levels and field gradients, in VASP, 2 runs (173 to 174 atoms): 653 to 881 s each on 16 vCPUs (AMD EPYC, Intel Xeon).", "single points with a core hole in r²SCAN, then LAK, then HSE06, in VASP, 2 runs (173 atoms): 3,934 to 4,179 s each on 16 vCPUs (AMD EPYC).", "LAK ground state, with core levels and field gradients, in VASP (173 atoms): 678 s on 16 vCPUs (Intel Xeon).", "HSE06 ground state, with core levels and field gradients, in VASP (173 atoms): 2,377 s on 16 vCPUs (Intel Xeon)."]}